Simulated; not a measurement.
{"formula": "VMnCoRu", "space_group": "F-43m", "property": "Bader charges", "method": {"name": "r²SCAN, with Bader's analysis of the density", "program": "our DFT code", "known_error": "In our tests on over 100 crystals, our DFT code's and VASP's mean charges of an element differed by 0.01 e in the median, and by about 0.3 e at most, in perchlorates, where our DFT code's match a calculation with all the electrons."}, "notes": ["A Bader charge is not an oxidation state: in a salt it's usually smaller, and in an alloy it also counts how the atoms share the space.", "Our own script averages the atoms' charges, and gives any maximum of the density on a bond between two like atoms of a non-metal or metalloid to those atoms.", "Electrons between the atoms, as in an electride, count as an atom's unless the density has a maximum there.", "The remaining notes are on the crystal's structure and ground state.", "r²SCAN puts the magnetic metals Cr, Fe and Co too low in energy beside many of their compounds, so one that has been made can seem unstable, most of all where that element is among its competing phases.", "r²SCAN can give a metal moments that are too large, or that the real one lacks, and can choose the wrong order."], "values": {"mean_charges_e": {"V": 1.1, "Mn": 0.54, "Co": -0.46, "Ru": -1.17}, "mean_basin_volumes_Å3": {"V": 9.6, "Mn": 10.6, "Co": 13.0, "Ru": 17.9}}, "structure": {"cell": {"a": 5.888}, "sites": [["V", "4a", 0, 0, 0], ["Mn", "4b", 0.5, 0.5, 0.5], ["Co", "4c", 0.25, 0.25, 0.25], ["Ru", "4d", 0.75, 0.75, 0.75]], "relaxed_in": "r²SCAN", "starting_structure": "a calculated one from the Alexandria database"}, "ground_state": {"method": "r²SCAN", "program": "our DFT code", "energy_above_hull_meV_per_atom": 52, "magnetic_order": "ferromagnetic"}, "run_times": {"this_property": ["Our DFT code, r²SCAN single point with Bader charges (4 atoms, 16×16×16 k-mesh, spin-polarised): 69 s on 4 vCPUs (AMD EPYC)."]}}